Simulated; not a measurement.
{"formula": "AgNiSbS3", "space_group": "P2_12_12_1", "property": "point defect", "of": {"defect": "Sb on Ni's site"}, "method": {"name": "DD-RSH-CAM supercell at one k-point, with the atoms held where r²SCAN left them after a search in PBEsol, and corrected for its size", "program": "VASP 6.6.1, with our DFT code for the band gap and the permittivities, and pydefect 0.10.1 for the correction"}, "notes": ["Charges from +3 to +1 were calculated, in a supercell of 96 atoms whose images lie 12.8 Å apart. There, at one mean-value k-point, away from Γ, VASP relaxed ten defect structures with PBEsol, and then, with r²SCAN, the best at each charge that the defect held. A relaxation stops, often at its first step in the second functional, once it is predicted to gain under 4 meV more in the first or 8 meV in the second, and that gain is counted. One that runs out of steps may have up to 50 meV left. The size correction (after Kumagai and Oba) uses a static permittivity of 15 to 21 by axis.", "Only the nearest neighbours are listed, so longer bonds may be left out.", "The remaining notes are on the crystal's structure and ground state.", "r²SCAN puts Cu's and Ag's filled d levels too high, so such a compound's gap is typically 0.6 to 1.1 eV too narrow, and can close."], "caution": "Some of these results are doubtful; see the notes after them.", "structure": {"cell": {"a": 5.075, "b": 7.727, "c": 13.024}, "sites": [["Ag", "4a", 0.0277, 0.1283, 0.4399], ["Ni", "4a", 0.018, 0.6125, 0.7445], ["Sb", "4a", -0.0054, 0.1524, 0.1333], ["S", "4a", 0.1638, 0.1246, 0.911], ["S", "4a", 0.1952, 0.3563, 0.7097], ["S", "4a", 0.2126, 0.6047, 0.8942]], "relaxed_in": "r²SCAN", "starting_structure": "a calculated one from the Open Quantum Materials Database"}, "values": {"host_band_gap_eV": 2.23, "stable_charges": [1, 0], "further_charges_may_be_stable": true, "transition_levels": [{"charges": "+1/0", "above_valence_band_eV": null, "below_conduction_band_eV": null}]}, "ground_state": {"method": "r²SCAN", "program": "our DFT code", "energy_above_hull_meV_per_atom": 33, "magnetic_order": "none"}, "notes_on_the_results": {"notes": ["VASP then ran DD-RSH-CAM on one of the defect's structures and on the perfect cell, with the atoms held. Those are the states that were stable in r²SCAN or might become so, and the hybrid hasn't tested any other charge. The valence-band top is the perfect cell's highest level, moved by r²SCAN's step from its k-point to the true top, and the gap of 2.2 eV is DD-RSH-CAM's by our DFT code. These values leave out spin–orbit coupling, which narrows the ground state's gap by 0.02 eV. DD-RSH-CAM's share of exact exchange falls from 100% at short range to 8% at long range, which is the inverse of the crystal's electronic permittivity, and is half way between at 0.4 Å. Where a band edge is made of d levels whose shell isn't full, DD-RSH-CAM's gap can be far too wide: by 1 to 3 eV in the monoxides from MnO to NiO (Liu et al., 2020, J. Phys.: Condens. Matter 32, 015502). In our tests it is 0.7 eV too wide in TiO₂, whose shell is empty, and in LiCoO₂, whose cobalt has no moment, it is 6.5 eV where HSE06 gives 4.2.", "As the Fermi level rises through the gap, the defect's charge goes from +1 to 0. (+1/0) isn't settled: at a charge of 0, not every starting structure settled in the search for a distortion that traps its electron. It isn't known whether the defect can turn negative.", "Counting from the valence-band top, the study from r²SCAN's energies, in HSE06's gap of 1.7 eV, has (+1/0) not settled.", "At a charge of +1, it has 4 S at 2.52 to 2.67 Å, where Ni had 4 S at 2.19 to 2.25 Å, and lies 0.8 Å off the site.", "At a charge of +1, DD-RSH-CAM leaves a force of 0.9 eV/Å, net of any in the perfect cell, on an atom, so that state might gain up to some tenths of an eV by relaxing."], "on_the_method": {"known_error": "This sort of defect wasn't checked systematically, but donors' levels deeper than 0.1 eV were 0.4 eV from measured ones on average, and anion vacancies' 0.2 eV."}}, "run_times": {"this_property": ["Our DFT code, r²SCAN DFPT permittivity and Born charges with their ground state (24 atoms, 80 k-points, further k-points of its own for the field's response): 2.3 min on 16 vCPUs (Intel Xeon).", "Our DFT code, RPA@r²SCAN dielectric matrix at one q-point with its ground state (24 atoms, 2 k-points, 2,131 empty bands, 100 eV screening cutoff): 2.7 min on 16 vCPUs (Intel Xeon).", "Our DFT code, DD-RSH-CAM single point (24 atoms, 30 k-points): 7.1 min on 32 vCPUs (Intel Xeon).", "Our DFT code, DD-RSH-CAM's screened stand-in single point with band energies (24 atoms, 30 k-points, bands at 7 k-points): 7.3 min on 32 vCPUs (Intel Xeon).", "Our DFT code, r²SCAN single point (24 atoms, 24 k-points): 36 s on 4 vCPUs (Intel Xeon).", "Our DFT code, HSE06 single point with band energies (24 atoms, 30 k-points, bands at 7 k-points): 3.8 min on 32 vCPUs (AMD EPYC).", "Our DFT code, r²SCAN single point with band energies (24 atoms, 48 k-points, bands at 4 k-points): 69 s on 4 vCPUs (Intel Xeon).", "Our DFT code, r²SCAN DFPT Γ-point phonons, permittivity and Born charges with their ground state (24 atoms, 80 k-points, further k-points of its own for the field's response): 9.6 min on 16 vCPUs (Intel Xeon).", "pydefect, finite-size charge corrections, 12 runs: 2 s each on 4 vCPUs, summing to 24 s.", "Its runs, timed or not, include those on the perfect crystal, and the semilocal search for the defect's structures."]}}